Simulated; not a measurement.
{"formula": "Au3GaSi", "space_group": "Cmcm", "property": "relaxed structure and formation energy", "method": {"name": "r²SCAN", "program": "dft", "known_error": "On alloys and other crystals with few anions or none in our tests, it missed measured formation enthalpies by 0.05 eV per atom and volumes by 1.5% on average. Its competing phases and elements may have used any of our builds. Put on one zero, their energies agreed within 0.13 meV per atom in nine of ten, but about one magnetic run in fifty ended in another state."}, "notes": ["A learned potential took the relaxation's first steps, and DFT finished it. No distortion of lower symmetry was looked for, except any that an order of spins or orbitals brings, so the crystal may be unstable against one.", "The values with spin–orbit coupling rest on a further run, with no atom moved. All the others leave it out.", "The hull is built from a list of measured and predicted phases of these elements, in the same method. Most of those were relaxed by a learned potential and then loosely by DFT, which in a few left the potential's cell as it was.", "In our tests the cohesive energies of 22 transition metals missed by 0.4 eV per atom on average, and a compound carries its elements' errors in proportion.", "The states at the Fermi level are averaged over about 0.1 eV.", "A label such as Au1 counts that element's sites, in the structure's order.", "The formation energy is relative to fcc Au, α-Ga and diamond Si.", "Our list of phases has no other structure of this formula, so none was compared."], "structure": {"cell": {"a": 7.049, "b": 16.037, "c": 4.358}, "sites": [["Au", "4c", 0, 0.0509, 0.25], ["Au", "8g", 0.1926, 0.3225, 0.25], ["Ga", "4c", 0, 0.7204, 0.25], ["Si", "4c", 0, 0.8872, 0.25]], "relaxed_in": "r²SCAN", "before_relaxation": {"source": "a calculated one from the Alexandria database", "space_group": "Cmcm", "cell": {"a": 7.088, "b": 16.146, "c": 4.457}, "sites": [["Au", "4c", 0, 0.0517, 0.25], ["Au", "8g", 0.1944, 0.3224, 0.25], ["Ga", "4c", 0, 0.7174, 0.25], ["Si", "4c", 0, 0.8895, 0.25]]}}, "values": {"formation_energy_eV_per_atom": 0.022, "energy_above_hull_meV_per_atom": 123, "cohesive_energy_eV_per_atom": 3.53, "band_gap_eV": 0.0, "states_at_fermi_level_per_eV_per_atom": 0.38, "unenhanced_sommerfeld_coefficient_mJ_per_K2_per_mol_of_atoms": 0.9, "density_g_per_cm3": 9.29, "volume_Å3_per_atom": 24.63, "magnetic_order": "none", "formation_energy_with_spin_orbit_eV_per_atom": 0.014, "band_gap_with_spin_orbit_eV": 0.0, "states_at_fermi_level_with_spin_orbit_per_eV_per_atom": 0.39, "dimensions_of_bonding": 3, "is_polar": false, "nearest_neighbours_Å": {"Au–Si": 2.39, "Au–Ga": 2.66}, "neighbours": {"Au1": "3 Si (2 at 2.39 and 1 at 2.63 Å) and 2 Au at 2.72 Å", "Au2": "1 Si at 2.40 Å, 3 Ga (2 at 2.66 and 1 at 2.72 Å) and 1 Au at 2.71 Å", "Ga": "6 Au (4 at 2.66 and 2 at 2.72 Å) and 1 Si at 2.67 Å", "Si": "5 Au (2 at 2.39, 2 at 2.40 and 1 at 2.63 Å) and 1 Ga at 2.67 Å"}, "lowest_mixture_of_other_formulas": [{"formula": "Au3Ga2", "space_group": "Pnma", "share_of_atoms": 0.5, "formation_energy_eV_per_atom": -0.187, "structure_is_from": "Alexandria"}, {"formula": "Au4Si", "space_group": "I-42m", "share_of_atoms": 0.375, "formation_energy_eV_per_atom": -0.019, "structure_is_from": "OQMD"}, {"formula": "Si", "share_of_atoms": 0.125}], "energy_above_that_mixture_meV_per_atom": 123}, "notes_on_the_results": {"notes": ["No lower state came from starting with parallel spins."]}, "run_times": {"relaxation_and_ground_state": ["The learned potential PET-MAD, first guess at the structure, which DFT may not use (10 atoms): 13 s on 4 vCPUs (AMD EPYC).", "r²SCAN single point, 5 runs (10 atoms): from 14 s (120 k-points, light settings) to 38 s (384 k-points) on 4 vCPUs (Intel Xeon), summing to 2.1 min.", "r²SCAN relaxation, 2 runs (10 atoms): 20 s (384 k-points, 5 steps) and 34 s (168 k-points, 7 steps) on 16 vCPUs (Intel Xeon).", "r²SCAN single point with band energies (10 atoms, 192 k-points, bands at 164 k-points): 8 s on 16 vCPUs (AMD EPYC).", "r²SCAN single point with density of states (10 atoms, 105 k-points, 840-point k-mesh for the density of states): 9 s on 16 vCPUs (AMD EPYC).", "r²SCAN+SOC single point with density of states (10 atoms, 105 k-points, 840-point k-mesh for the density of states): 22 s on 16 vCPUs (AMD EPYC).", "Together these used 34 vCPU-minutes."]}}